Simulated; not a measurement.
{"material": "amorphous Si₈₂Y₁₂Al₆ oxynitride with 56% N", "family": "silicate glasses and oxynitrides", "design": {"base": "Si", "second": "Al", "second_percent": 6, "third": "Y", "third_percent": 12, "fourth": null, "fourth_percent": 0, "nitrogen": 56}, "nominal_atomic_percent": {"Al": 2.41, "N": 33.53, "O": 26.34, "Si": 32.9, "Y": 4.82}, "method": "One cell of this glass, which learned potentials quenched from the melt and DFT then relaxed. One cell's values scatter about the glass's. Springs kept the hot anions from pairing. So fast a quench leaves more disorder than a real glass has, and the composition may really crystallise or unmix. VASP then calculated the cells in r²SCAN+rVV10 at one k-point, without spin. A cell counts as relaxed if no force is over 0.15 eV/Å. A learned potential proposes how the ions follow a strain or a field, and directions in which it slides are pinned. That can leave one cell's modulus a fifth too high. The moduli are Voigt's averages, an upper bound. Neighbours are counted within 1.32 times the cation's usual distance to its three nearest anions, and their means are over the cations. The mean bond length averages each kind of bond's median. The formation energy is from the elements' crystals and molecules, whose runs had their own cutoff and k-meshes, with no correction. The electrons' responses are plain r²SCAN's. The spectrum is of independent electrons on a finer mesh, with the empty bands raised by HSE06's shift. Tauc's line is fitted where α is 30,000 to 200,000 per cm, and no gap is given where it ends well below the cells' lowest transitions. The index is at 633 nm, from ε∞ in a finite field, with that spectrum's dispersion.", "check_against_measurements": {"summary": "Against measurements on dense films and bulk glasses of oxides and oxynitrides, this method's mean error, and its root-mean-square error in a change, were: density 1% low and 5% (45 cases); Young's modulus 18% low and 21% (29 cases); index 1% high and 3% (34 cases); dielectric constant κ 3% low and 37% (76 cases); Tauc gap 13% low and 23% (31 cases, and 1 with no value). Over amorphous materials of all sorts, they were 1% high and 2% for 50 bond lengths, and 1% high and 13% for 53 coordination numbers. No formation energy or thermal conductivity was compared.", "properties": {"density": {"bar": "met", "least_change_taken_as_resolved": "12%"}, "Young's modulus": {"bar": "missed, with an error in a change of 21% (23% among films), against a bar of 11% and 64% for predicting no change", "least_change_taken_as_resolved": "26%"}, "refractive index": {"bar": "missed, with an error in a change of 4.1% among films, against a bar of 3.5% and 19% for predicting no change", "least_change_taken_as_resolved": "7%"}, "dielectric constant κ": {"bar": "missed, with an error in a change of 37% (45% among films), against a bar of 15% and 90% for predicting no change", "least_change_taken_as_resolved": "45%"}, "Tauc gap": {"bar": "missed, with an error in a change of 23%, against a bar of 9% and 39% for predicting no change", "least_change_taken_as_resolved": "26%"}, "mean bond length": {"bar": "missed, with an error in a change of 2.7% among films, against a bar of 2% and 22% for predicting no change", "least_change_taken_as_resolved": "4%"}, "mean coordination number": {"bar": "missed, with an error in a change of 13% (15% among films), against a bar of 10% and 69% for predicting no change", "least_change_taken_as_resolved": "17%"}}}, "atoms_in_the_cell": {"Al": 2, "N": 33, "O": 27, "Si": 33, "Y": 5}, "density_g_per_cm3": 3.041, "youngs_modulus_gpa": 148.66, "mean_coordination": 4.125, "mean_bond_length_angstrom": 1.805, "formation_energy_ev_per_atom": -1.976, "bulk_modulus_gpa": 109.97, "shear_modulus_gpa": 58.312, "failures": [], "structure_from_the_learned_potential": {"cubic_cell_side_angstrom": 10.83, "positions_angstrom": {"Al": [[3.814, 5.816, 6.573], [4.498, 4.969, 9.175]], "N": [[0.45, 4.302, 2.169], [3.361, 9.251, 7.292], [2.848, 7.475, 2.819], [1.09, 8.83, 5.712], [3.476, 10.513, 2.69], [9.176, 6.231, 1.94], [6.32, 0.143, 2.24], [10.427, 0.283, 5.092], [0.7, 10.351, 2.639], [7.984, 8.928, 6.565], [2.081, 1.965, 2.581], [0.641, 8.753, 0.188], [0.531, 6.555, 3.877], [2.744, 6.776, 5.576], [3.146, 1.506, 7.177], [9.571, 8.774, 4.136], [9.731, 6.873, 6.11], [4.076, 1.418, 0.701], [9.117, 0.871, 3.133], [7.681, 6.841, 4.388], [5.72, 0.113, 6.804], [8.575, 2.384, 9.983], [8.974, 5.182, 9.596], [7.933, 4.568, 6.339], [2.703, 4.635, 3.744], [4.326, 5.625, 0.021], [0.755, 0.053, 7.624], [6.18, 4.846, 8.408], [10.108, 3.146, 7.84], [5.474, 2.949, 6.457], [6.399, 1.444, 10.157], [6.251, 5.728, 2.278], [1.417, 0.715, 0.047]], "O": [[2.3, 3.397, 0.378], [5.318, 5.378, 5.747], [5.131, 8.566, 2.343], [7.453, 2.46, 1.905], [3.446, 4.363, 7.59], [4.326, 2.822, 9.158], [6.914, 9.433, 4.194], [0.488, 2.789, 4.356], [7.656, 1.961, 7.349], [6.474, 4.027, 0.187], [3.9, 9.025, 4.773], [6.885, 1.496, 4.586], [4.255, 0.159, 9.09], [2.114, 0.325, 4.971], [7.58, 8.266, 1.97], [6.895, 6.498, 10.505], [4.146, 6.687, 8.083], [7.769, 6.944, 8.091], [0.114, 3.441, 10.255], [5.787, 8.781, 8.376], [10.06, 8.104, 8.576], [3.302, 8.435, 9.772], [7.777, 10.574, 8.6], [0.991, 5.845, 0.032], [9.02, 2.536, 5.325], [9.444, 4.815, 4.192], [4.846, 2.225, 3.103]], "Si": [[7.654, 1.305, 9.012], [3.761, 8.843, 3.162], [6.292, 4.504, 6.768], [6.387, 1.537, 6.117], [2.418, 1.837, 0.903], [1.529, 3.456, 3.266], [2.788, 8.463, 5.816], [6.521, 9.319, 2.61], [8.99, 7.74, 7.416], [4.708, 0.87, 2.226], [10.292, 5.51, 2.96], [6.815, 9.744, 7.533], [2.066, 0.411, 3.343], [8.025, 8.479, 4.886], [8.664, 5.737, 5.276], [7.652, 6.67, 2.608], [8.864, 3.155, 6.765], [10.053, 1.767, 4.421], [7.447, 1.23, 3.008], [4.037, 0.079, 7.439], [10.075, 10.313, 3.621], [4.744, 1.411, 10.007], [10.745, 7.752, 4.948], [7.245, 2.636, 0.289], [9.578, 3.664, 9.382], [2.246, 6.316, 3.952], [7.457, 5.748, 9.141], [0.874, 10.199, 0.923], [4.244, 8.28, 8.475], [0.892, 10.576, 5.99], [0.936, 4.3, 0.537], [5.909, 5.532, 0.632], [4.08, 2.825, 7.463]], "Y": [[4.973, 4.292, 3.598], [9.834, 7.036, 10.774], [1.195, 9.12, 8.8], [1.152, 1.887, 8.582], [2.73, 7.126, 0.603]]}}, "structure_relaxed_by_dft": {"cubic_cell_side_angstrom": 10.819, "positions_angstrom": {"Al": [[3.812, 5.808, 6.563], [4.486, 4.952, 9.171]], "N": [[0.456, 4.301, 2.171], [3.371, 9.233, 7.281], [2.862, 7.438, 2.82], [1.09, 8.83, 5.71], [3.466, 10.486, 2.671], [9.165, 6.214, 1.934], [6.312, 0.138, 2.212], [10.416, 0.294, 5.101], [0.699, 10.343, 2.647], [7.969, 8.915, 6.552], [2.086, 1.969, 2.589], [0.617, 8.757, 0.192], [0.531, 6.558, 3.873], [2.73, 6.763, 5.575], [3.151, 1.499, 7.125], [9.558, 8.77, 4.143], [9.727, 6.867, 6.11], [4.067, 1.425, 0.7], [9.095, 0.861, 3.139], [7.669, 6.835, 4.383], [5.723, 0.107, 6.803], [8.575, 2.377, 9.968], [8.966, 5.17, 9.587], [7.928, 4.577, 6.339], [2.697, 4.619, 3.761], [4.322, 5.609, 0.032], [0.787, 0.072, 7.627], [6.169, 4.85, 8.4], [10.107, 3.13, 7.825], [5.479, 2.946, 6.443], [6.391, 1.437, 10.14], [6.247, 5.711, 2.285], [1.409, 0.729, 0.058]], "O": [[2.303, 3.411, 0.384], [5.316, 5.375, 5.734], [5.123, 8.548, 2.315], [7.443, 2.464, 1.9], [3.444, 4.353, 7.567], [4.309, 2.814, 9.141], [6.893, 9.422, 4.172], [0.467, 2.79, 4.358], [7.653, 1.956, 7.34], [6.467, 4.02, 0.174], [3.908, 8.998, 4.763], [6.873, 1.48, 4.575], [4.226, 0.165, 9.076], [2.118, 0.324, 4.965], [7.582, 8.255, 1.959], [6.892, 6.495, 10.508], [4.136, 6.676, 8.079], [7.771, 6.951, 8.109], [0.127, 3.449, 10.235], [5.788, 8.778, 8.395], [10.056, 8.123, 8.557], [3.308, 8.426, 9.775], [7.785, 10.557, 8.595], [0.981, 5.857, 0.037], [8.982, 2.54, 5.313], [9.435, 4.82, 4.192], [4.844, 2.208, 3.112]], "Si": [[7.65, 1.301, 9.001], [3.759, 8.821, 3.149], [6.289, 4.507, 6.763], [6.38, 1.527, 6.106], [2.413, 1.85, 0.909], [1.521, 3.449, 3.275], [2.786, 8.447, 5.807], [6.511, 9.306, 2.584], [8.982, 7.737, 7.406], [4.7, 0.86, 2.217], [10.287, 5.51, 2.957], [6.811, 9.731, 7.529], [2.071, 0.411, 3.339], [8.003, 8.473, 4.873], [8.659, 5.742, 5.276], [7.645, 6.656, 2.603], [8.858, 3.163, 6.754], [10.018, 1.767, 4.416], [7.427, 1.226, 2.994], [4.032, 0.078, 7.422], [10.068, 10.301, 3.63], [4.735, 1.407, 10.0], [10.736, 7.749, 4.949], [7.243, 2.633, 0.281], [9.575, 3.658, 9.365], [2.24, 6.301, 3.957], [7.446, 5.74, 9.139], [0.871, 10.2, 0.931], [4.245, 8.269, 8.472], [0.897, 10.578, 5.989], [0.932, 4.308, 0.538], [5.903, 5.521, 0.642], [4.076, 2.814, 7.438]], "Y": [[4.965, 4.275, 3.6], [9.787, 7.052, 10.763], [1.198, 9.122, 8.798], [1.175, 1.895, 8.582], [2.747, 7.106, 0.606]]}}, "run_times": ["melt and quench on the learned potential PET-MAD-S 1.6 (with VASP's single points, to correct its pressure), 6 runs (97 to 102 atoms): 5,189 to 6,749 s each on 4 vCPUs (AMD EPYC, Intel Xeon).", "r²SCAN+rVV10 relaxation in VASP, 6 runs (97 to 102 atoms): 162 to 1,116 s each on 16 vCPUs (AMD EPYC, Intel Xeon).", "r²SCAN response to a field in VASP, 4 runs (97 to 102 atoms): 624 to 1,045 s each on 16 vCPUs (AMD EPYC, Intel Xeon).", "r²SCAN+rVV10 force constants in VASP, 4 runs (97 to 102 atoms): 318 to 541 s each on 16 vCPUs (AMD EPYC, Intel Xeon).", "r²SCAN+rVV10 elastic constants in VASP, 6 runs (97 to 102 atoms): 476 to 711 s each on 16 vCPUs (AMD EPYC, Intel Xeon).", "HSE06 levels in VASP, 4 runs (97 to 102 atoms): 107 to 220 s each on 16 vCPUs (AMD EPYC, Intel Xeon).", "r²SCAN optical spectrum in VASP, 4 runs (97 to 102 atoms): 606 to 818 s each on 16 vCPUs (AMD EPYC)."]}